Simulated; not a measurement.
{"formula": "VNiRh2", "space_group": "P4/mmm", "property": "orbital make-up of the electronic states", "method": {"name": "r²SCAN, with Löwdin's projections of the states", "program": "our DFT code", "known_error": "In our tests on 61 crystals, our DFT code and VASP agreed within 0.05 eV on a centre and 1 point on a share nine times in ten, but another choice of orbitals often changes a share by 10 to 60% of itself, and typically moves a centre by 0.1 eV, or by 0.3 for an early metal's d and 0.7 for a metal's p."}, "notes": ["Our DFT code projects the states on free atoms' orbitals, made orthogonal by Löwdin's method, and our own script averages over energy, so counts and shares are approximate.", "A shell's centre is the mean energy of the middle 80% of its filled states, over all its element's atoms, and its marks are the means around their 10% and 90% points. Its count includes its share of the bonds, so a formally empty shell has one too.", "Energies are from the Fermi level, and states are counted down to −12 eV, or −17 for V 3d. A shell may have gaps between its marks, so its centre is a mean and needn't be a level. Weight in a distant band can pull a mark far out, and the centre too.", "Densities of states are of both spins, and are converged to about 5%, except beside narrow peaks and in dips. Those at the Fermi level are averaged over about 0.1 eV, so beside a steep edge they take in its tail.", "The rest of the states lies in shells that aren't named, such as most elements' outer s, or in no orbital, as between the atoms. Most metals' empty p shells aren't projected on, so their neighbours' counts and shares take in part of that weight.", "The remaining notes are on the crystal's structure and ground state.", "r²SCAN can give a metal moments that are too large, or that the real one lacks, and can choose the wrong order."], "structure": {"cell": {"a": 3.783, "c": 3.55}, "sites": [["V", "1a", 0, 0, 0], ["Ni", "1c", 0.5, 0.5, 0], ["Rh", "2e", 0, 0.5, 0.5]], "relaxed_in": "r²SCAN", "starting_structure": "a calculated one from the Alexandria database"}, "values": {"filled_shells": {"V 3d": {"electrons_per_atom": 3.8, "centre_eV": -2.7, "lower_mark_eV": -5.1, "upper_mark_eV": -0.7}, "Ni 3d": {"electrons_per_atom": 8.7, "centre_eV": -2.23, "lower_mark_eV": -4.3, "upper_mark_eV": -0.8}, "Rh 4d": {"electrons_per_atom": 8.3, "centre_eV": -3.31, "lower_mark_eV": -5.3, "upper_mark_eV": -1.0}}, "states_at_the_fermi_level_per_eV_per_atom": 0.48, "mean_states_per_eV_per_atom_in_ranges_from_the_fermi_level": {"−1.5 to 0 eV": 1.15, "−0.3 to 0 eV": 0.56, "0 to 0.3 eV": 0.63, "0 to 1.5 eV": 1.35}, "shares_at_the_fermi_level_percent": {"Rh 4d": 38, "V 3d": 33, "Ni 3d": 22, "the rest": 7}, "states_at_the_fermi_level_per_eV_per_atom_of_its_element": {"V 3d": 0.64, "Ni 3d": 0.43, "Rh 4d": 0.37}}, "ground_state": {"method": "r²SCAN", "program": "our DFT code", "energy_above_hull_meV_per_atom": 6, "magnetic_order": "ferrimagnetic"}, "notes_on_the_results": {"notes": ["Within 1.5 eV of the Fermi level the density of states, per eV and atom and averaged over about 0.1 eV, is highest (1.95) at +0.80 eV. Within 1.5 eV of the Fermi level it is lowest (0.47) at −0.05 eV."]}, "run_times": {"this_property": ["Our DFT code, r²SCAN single point with density of states (4 atoms, 810 k-points, 5,491-point k-mesh for the density of states, spin-polarised): 63 s on 4 vCPUs (Intel Xeon)."]}}